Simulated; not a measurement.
{"formula": "HfNiCu", "space_group": "I4mm", "property": "plasma frequency and Fermi velocity", "method": {"name": "r²SCAN", "program": "The DFT code and BoltzTraP2 26.3.1", "known_error": "In our tests on 28 metals, its plasma frequencies missed the measured ones by 13% in the median and were mostly too high, most of all in the magnets Fe and FeSn, at 1.7 and 2.6 times the measured."}, "notes": ["BoltzTraP2 interpolated the bands from 387 irreducible k-points. The sums over the Fermi surface are at 300 K, without spin–orbit coupling. The plasma frequency is Drude's, unscreened. All electrons are taken to have one mean free path λ, which isn't calculated. Correlations that make electrons heavier are left out."], "values": {"plasma_frequency_eV": 4.44, "rms_fermi_velocity_1e5_m_per_s": 5.45, "resistivity_times_mean_free_path_1e-16_ohm_m2": 14.2, "lowest_plasma_frequency_eV": 3.89, "highest_plasma_frequency_eV": 4.69, "resistivity_times_mean_free_path_along_best_axis_1e-16_ohm_m2": 12.9, "resistivity_times_mean_free_path_along_worst_axis_1e-16_ohm_m2": 17.8}, "structure": {"cell": {"a": 3.259, "c": 8.112}, "sites": [["Hf", "2a", 0, 0, 0], ["Ni", "2a", 0, 0, 0.3381], ["Cu", "2a", 0, 0, 0.676]], "relaxed_in": "r²SCAN", "starting_structure": "a calculated one from the Alexandria database"}, "ground_state": {"method": "r²SCAN", "program": "dft", "energy_above_hull_meV_per_atom": 45, "magnetic_order": "none"}, "notes_on_the_results": {"notes": ["The plasma frequency is 4.69 eV in the ab plane and 3.89 along c, with a root mean square of 4.44. On their own k-mesh, these sums have 0.36 states per eV and atom at the Fermi level.", "The resistivity times λ is 12.9 × 10⁻¹⁶ Ω m² in the ab plane and 17.8 along c, with a harmonic mean of 14.2.", "The remaining notes are on the crystal's structure and ground state.", "The crystal lies 45 meV per atom above another structure of this formula, one built by analogy with a form of ScNiCu, in space group Cmcm."]}, "run_times": {"this_property": ["r²SCAN single point with band energies, 3 runs (3 atoms, 972 k-points): from 12 s (bands at 153 k-points) to 20 s (bands at 320 k-points) on 4 vCPUs (Intel Xeon), summing to 51 s.", "BoltzTraP2, band interpolation and Boltzmann transport, 2 runs (3 atoms, 1 band): 5 s (153 irreducible k-points) and 5 s (387 irreducible k-points) on 4 vCPUs (Intel Xeon).", "Together these used 4.1 vCPU-minutes."]}}